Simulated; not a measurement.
{"formula": "MgW4O12", "space_group": "P1", "property": "a calculation that gave no result", "of": {"calculation": "the phonons' Boltzmann equation", "settings": {"functional": "r2SCAN+U", "temperature": 300, "grain": 100}}, "method": {"name": "the phonons' Boltzmann equation, for the crystal as relaxed in r²SCAN+U (U = 3 eV on W)", "program": "dft"}, "notes": ["The remaining notes are on the crystal's structure and ground state.", "The gap in r²SCAN+U may be too narrow, but a U on Mo or W can also open a gap in a crystal that is really a metal.", "The magnetic orders were compared without spin–orbit coupling, which is strong on W, and can change which is lowest.", "r²SCAN+U can choose the wrong magnetic order, or give one to a crystal that really has none.", "A U can give moments to a compound with one d electron that really has none, as it does the metal SrVO₃, and VO₂, whose ions really pair."], "caution": "The crystal's structure or ground state is in some doubt; see the notes after the results.", "structure": {"cell": {"a": 5.142, "b": 5.41, "c": 7.443, "alpha": 89.39, "beta": 89.9, "gamma": 90.19}, "sites": [["Mg", "1a", 0.004, -0.0034, 0.0026], ["W", "1a", 0.4913, 0.0405, 0.2688], ["W", "1a", 0.493, 0.0793, 0.757], ["W", "1a", 0.9778, 0.5308, 0.2635], ["W", "1a", 0.9873, 0.564, 0.7566], ["O", "1a", 0.0806, 0.5418, 0.5009], ["O", "1a", 0.1682, 0.2583, 0.1956], ["O", "1a", 0.1739, 0.2553, 0.8222], ["O", "1a", 0.2584, 0.7931, 0.2077], ["O", "1a", 0.2538, 0.7898, 0.8106], ["O", "1a", 0.3926, 0.0664, 0.5051], ["O", "1a", 0.6092, 0.0827, 0.0199], ["O", "1a", 0.6774, 0.3627, 0.3038], ["O", "1a", 0.6825, 0.3824, 0.7226], ["O", "1a", 0.7705, 0.8525, 0.3133], ["O", "1a", 0.7673, 0.8719, 0.7204], ["O", "1a", 0.8966, 0.6132, 0.0198]], "relaxed_in": "r²SCAN+U (U = 3 eV on W)", "starting_structure": "a calculated one from the Materials Project"}, "ground_state": {"method": "r²SCAN+U", "program": "dft", "energy_above_hull_meV_per_atom": 79, "magnetic_order": "antiferromagnetic"}, "notes_on_the_results": {"notes": ["The conductivity isn't settled, since in 1 of the first 2 pairs of displaced supercells the electrons settled with other magnetic moments than the crystal's at rest.", "The remaining notes are on the crystal's structure and ground state.", "In rougher runs, whose k-points may differ, another magnetic order lies only 0.6 meV per magnetic atom above the one that is given, and has a gap in r²SCAN+U that is about 0.3 eV narrower.", "The ground state's band edges weren't searched for again with spin–orbit coupling, so its gap with that may be too wide."]}, "run_times": {"this_calculation": ["Drawing of randomly displaced supercells: 9 s on 4 vCPUs (Intel Xeon).", "r²SCAN+U single point, 3 runs (spin-polarised): from 5 s (102 atoms, 2×2×2 k-mesh) to 6 s (170 atoms, 4 k-points) on one H100 GPU, summing to 16 s.", "r²SCAN+U single point (102 atoms, 2×2×2 k-mesh, spin-polarised): 87 s on 16 vCPUs (AMD EPYC).", "Together these used 24 vCPU-minutes and 16 s of an H100."]}}